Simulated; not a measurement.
{"formula": "YAlS3", "space_group": "Pnma", "property": "refractive index and optical absorption", "method": {"name": "r²SCAN by independent particles, moved to HSE06's gap, without excitons, local fields, phonons or spin–orbit coupling", "program": "dft", "known_error": "In our tests on 54 crystals with direct gaps over 1.2 eV, it missed the refractive index measured below the gap by 3% on average, while Abbe numbers were about a quarter too high, and absorption near the edge was often only half the measured."}, "notes": ["The onsets share the error of HSE06's gap. In our tests on 150 semiconductors to which it gave 1 to 4 eV, HSE06 missed the measured gap by 0.3 eV on average, and was up to about 1 eV too narrow in ionic ones.", "Coordinates of k are in the reciprocal axes of the conventional cell.", "The remaining notes are on the crystal's structure and ground state.", "The gap in r²SCAN is typically 20 to 30% too narrow, by our tests."], "caution": "The crystal's structure or ground state is in some doubt; see the notes after the results.", "structure": {"cell": {"a": 6.794, "b": 9.048, "c": 6.255}, "sites": [["Y", "4c", 0.1012, 0.25, 0.4641], ["Al", "4a", 0, 0, 0], ["S", "4c", 0.4713, 0.25, 0.6239], ["S", "8d", 0.1841, 0.5578, 0.6836]], "relaxed_in": "r²SCAN", "starting_structure": "a calculated one from the Alexandria database"}, "values": {"refractive_index_at_long_wavelengths": 2.57, "electronic_permittivity": 6.63, "refractive_index_at_589_nm": 2.71, "refractive_index_at_589_nm_by_polarisation": {"along a": 2.74, "along b": 2.69, "along c": 2.69}, "birefringence_at_long_wavelengths": 0.042, "birefringence_at_589_nm": 0.051, "abbe_number": 16, "onset_of_direct_absorption_at_1_per_μm_eV": 3.53, "onset_above_band_gap_eV": 0.34, "onset_of_direct_absorption_at_10_per_μm_eV": 4.07, "direct_absorption_at_589_nm_per_μm": 0, "efficiency_of_an_ideal_solar_cell_0.5_μm_thick_by_direct_absorption_percent": 1.1}, "ground_state": {"method": "r²SCAN", "program": "dft", "energy_above_hull_meV_per_atom": 46, "magnetic_order": "none"}, "notes_on_the_results": {"notes": ["Every transition is moved up by 0.51 eV, which makes the least direct gap 3.46 eV, as in HSE06. The band gap in HSE06 is 3.19 eV, and without phonons nothing is absorbed between the two.", "The transition across r²SCAN's least direct gap, at a point near k = (0.18, 0, 0.23), is weak: its Kane energy 2|p|²/m is 0.18 eV, as a mean over polarisations (0.00 along a, 0.55 along b and 0.00 along c). The first transition at that point whose mean Kane energy is 1 eV or more lies 1.05 eV higher.", "Some polarisation reaches 1 per μm at 3.47 eV, and at 3.66 eV all of them do, a spread of 0.18 eV. By axis, it is first reached at 3.60 eV along a, 3.47 eV along b and 3.66 eV along c.", "Up to 10 eV, the mean ε₂, smoothed, has a peak of 13 at 5.6 eV.", "Sunlight (AM1.5G) offers 1.1 mA/cm² above the band gap of 3.19 eV, of which a film 500 nm thick on a mirror, with no reflection at its front, absorbs 0.4 by direct transitions. With only the radiative loss of a perfect absorber with that gap, a film's efficiency would be 1.1%.", "The remaining notes are on the crystal's structure and ground state.", "Another structure of this formula, one from Alexandria in space group Ama2, lies 8 meV per atom below the crystal."]}, "run_times": {"this_property": ["HSE06 single point with band energies (20 atoms, 36 k-points, bands at 6 k-points): 38 s on 16 vCPUs (AMD EPYC).", "r²SCAN single point with independent-particle optics, 2 runs (20 atoms, 54 k-points): 24 s (1 k-point for the optics, 56 empty bands) and 8.1 min (95 empty bands) on 4 vCPUs (AMD EPYC).", "Together these used 44 vCPU-minutes."]}}